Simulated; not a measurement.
{"formula": "PtSiS", "space_group": "Pca2_1", "property": "phonon spectrum", "method": {"name": "harmonic phonons by finite displacements in r²SCAN", "program": "The DFT code for the forces and phonopy 4.13 for the interpolation, with our own scripts for the force constants and sums", "known_error": "In our tests of r²SCAN on insulators without moments, the highest optical frequency at Γ, without any longitudinal shift, was typically 1.3% from the measured one (91 crystals) and the entropy at 298 K 1.2% (62), with nine in ten within about 6 and 4%, but one soft polar mode was 30% too low."}, "notes": ["The force constants are from frozen waves at 8 distinct wavevectors, on a superlattice that is at least 11 Å across.", "The LO–TO splitting is from Born charges and ε∞ found by perturbation theory with r²SCAN.", "The optical frequencies at Γ are without the shift of the longitudinal modes.", "The sums over the modes are given whether or not the crystal survives to each temperature, and leave out anharmonicity and thermal expansion.", "An instability between the calculated wavevectors could be missed, as could a weak one to a uniform strain.", "The Debye temperature is that of a Debye spectrum with the same mean frequency, and can lie far from the usual one, which rests on the sound waves.", "The dispersion's lines are in the reciprocal axes of the conventional cell, and run from Γ up to the wave that doubles the primitive cell. A point with * is interpolated, which is least sure for the lowest branches, and can make a real mode imaginary. At ζ = 0 the longitudinal modes have their shift for that direction.", "Wavevectors q are in the reciprocal axes of the conventional cell.", "The values leave out spin–orbit coupling.", "The remaining notes are on the crystal's structure and ground state.", "The gap in r²SCAN is typically 20 to 30% too narrow, by our tests."], "values": {"has_imaginary_modes": false, "highest_frequency_cm-1": 485, "optical_frequencies_at_gamma_cm-1": [119, 120, 122, 122, 127, 130, 156, 156, 159, 266, 269, 276, 276, 282, 291, 295, 295, 302, 314, 315, 327, 356, 368, 373, 375, 378, 421, 423, 426, 428, 445, 447, 452], "highest_longitudinal_frequency_at_gamma_cm-1": 485, "frequencies_at_zone_boundary_cm-1": {"q = (0, 1/2, 0)": [72, 74, 88, 94, 115, 129, 130, 137, 138, 150, 153, 156, 258, 260, 261, 263, 277, 297, 298, 309, 310, 313, 316, 320, 356, 366, 374, 375, 377, 422, 429, 436, 441, 448, 452, 470], "q = (1/2, 0, 0)": [81, 81, 83, 83, 123, 123, 141, 141, 143, 143, 149, 149, 252, 252, 264, 264, 283, 283, 302, 302, 316, 316, 322, 322, 362, 362, 371, 371, 408, 408, 430, 430, 442, 442, 459, 459], "q = (0, 0, 1/2)": [82, 82, 82, 82, 132, 132, 136, 136, 145, 145, 145, 145, 258, 258, 259, 259, 290, 290, 291, 291, 312, 312, 327, 327, 362, 362, 372, 372, 405, 405, 435, 435, 448, 448, 454, 454], "q = (1/2, 1/2, 0)": [99, 99, 109, 109, 119, 119, 131, 131, 147, 147, 158, 158, 240, 240, 247, 247, 286, 286, 312, 312, 319, 319, 322, 322, 363, 363, 375, 375, 398, 398, 432, 432, 455, 455, 468, 468], "q = (0, 1/2, 1/2)": [104, 104, 106, 106, 123, 123, 129, 129, 147, 147, 158, 158, 242, 242, 243, 243, 295, 295, 296, 296, 315, 315, 327, 327, 365, 365, 374, 374, 398, 398, 435, 435, 459, 459, 461, 461], "q = (1/2, 0, 1/2)": [113, 113, 113, 113, 120, 120, 120, 120, 151, 151, 151, 151, 244, 244, 244, 244, 296, 296, 296, 296, 323, 323, 323, 323, 365, 365, 365, 365, 418, 418, 418, 418, 464, 464, 464, 464], "q = (1/2, 1/2, 1/2)": [116, 116, 116, 116, 121, 121, 121, 121, 161, 161, 161, 161, 227, 227, 227, 227, 295, 295, 295, 295, 331, 331, 331, 331, 371, 371, 371, 371, 412, 412, 412, 412, 477, 477, 477, 477]}, "dispersion_cm-1": {"(ζ, 0, 0)": {"ζ = 0": [0, 0, 0, 119, 120, 122, 124, 127, 130, 156, 156, 159, 266, 269, 276, 278, 282, 295, 295, 297, 302, 314, 315, 330, 356, 368, 375, 378, 396, 421, 426, 428, 429, 447, 452, 454], "ζ = 1/4*": [42, 43, 81, 110, 112, 128, 130, 131, 133, 153, 154, 155, 258, 262, 270, 271, 282, 289, 298, 302, 303, 318, 320, 325, 358, 366, 373, 374, 399, 423, 428, 429, 432, 444, 456, 457], "ζ = 1/2": [81, 81, 83, 83, 123, 123, 141, 141, 143, 143, 149, 149, 252, 252, 264, 264, 283, 283, 302, 302, 316, 316, 322, 322, 362, 362, 371, 371, 408, 408, 430, 430, 442, 442, 459, 459]}, "(0, ζ, 0)": {"ζ = 0": [0, 0, 0, 119, 120, 122, 123, 127, 130, 156, 156, 159, 266, 269, 276, 279, 282, 291, 295, 295, 302, 315, 316, 327, 356, 369, 373, 375, 378, 421, 423, 428, 428, 445, 447, 485], "ζ = 1/4*": [41, 42, 77, 113, 114, 124, 128, 130, 132, 153, 155, 158, 261, 264, 269, 271, 280, 295, 296, 303, 309, 312, 315, 323, 356, 367, 373, 375, 377, 423, 429, 429, 433, 446, 449, 479], "ζ = 1/2": [72, 74, 88, 94, 115, 129, 130, 137, 138, 150, 153, 156, 258, 260, 261, 263, 277, 297, 298, 309, 310, 313, 316, 320, 356, 366, 374, 375, 377, 422, 429, 436, 441, 448, 452, 470]}, "(0, 0, ζ)": {"ζ = 0": [0, 0, 0, 119, 121, 122, 122, 127, 130, 156, 156, 159, 266, 272, 276, 276, 287, 291, 295, 301, 302, 314, 315, 327, 368, 370, 373, 375, 392, 423, 426, 428, 433, 445, 447, 452], "ζ = 1/4*": [42, 43, 83, 112, 112, 128, 129, 130, 135, 152, 153, 155, 261, 266, 267, 268, 290, 290, 293, 296, 299, 321, 322, 325, 362, 370, 371, 373, 394, 420, 430, 434, 440, 445, 451, 452], "ζ = 1/2": [82, 82, 82, 82, 132, 132, 136, 136, 145, 145, 145, 145, 258, 258, 259, 259, 290, 290, 291, 291, 312, 312, 327, 327, 362, 362, 372, 372, 405, 405, 435, 435, 448, 448, 454, 454]}}, "density_of_states": {"bin_width_cm-1": 25, "percent_of_modes": [0, 0, 1, 4, 11, 10, 7, 0, 0, 5, 6, 9, 11, 3, 11, 2, 5, 7, 9, 0]}, "mean_frequency_cm-1": 275, "mean_frequency_by_element_cm-1": {"Pt": 142, "Si": 370, "S": 313}, "debye_temperature_of_the_mean_frequency_K": 528, "widest_gap_cm-1": 66, "branch_groups": [{"branches": 12, "range_cm-1": [0, 161], "kinetic_energy_percent": {"Pt": 91}}, {"branches": 12, "range_cm-1": [227, 333], "kinetic_energy_percent": {"S": 78, "Si": 16}}, {"branches": 12, "range_cm-1": [356, 485], "kinetic_energy_percent": {"Si": 79, "S": 18}}], "zero_point_energy_meV_per_atom": 51.2, "vibrational_free_energy_meV_per_atom": {"50 K": 51, "100 K": 49, "200 K": 38, "298 K": 19, "600 K": -81, "1000 K": -271}, "vibrational_entropy_J_per_K_mol_atoms": {"50 K": 1.4, "100 K": 5.7, "200 K": 15.3, "298 K": 23.1, "600 K": 39.1, "1000 K": 51.5}, "isochoric_heat_capacity_J_per_K_mol_atoms": {"50 K": 3.5, "100 K": 9.6, "200 K": 17.8, "298 K": 21.2, "600 K": 23.9, "1000 K": 24.6}, "isochoric_specific_heat_at_298_K_J_per_g_K": 0.249, "mean_on_site_force_constant_N_per_m": {"Pt": 281, "Si": 240, "S": 196}, "rms_displacement_along_one_axis_at_298_K_Å": {"Pt": 0.054, "Si": 0.062, "S": 0.062}, "rms_displacement_along_one_axis_at_0_K_Å": {"Pt": 0.026, "Si": 0.043, "S": 0.043}, "rms_displacement_by_axis_at_298_K_Å": {"Pt": {"a": 0.054, "b": 0.054, "c": 0.054}, "Si": {"a": 0.062, "b": 0.062, "c": 0.063}, "S": {"a": 0.062, "b": 0.062, "c": 0.062}}}, "structure": {"cell": {"a": 5.799, "b": 5.886, "c": 5.746}, "sites": [["Pt", "4a", 0.0119, 0.2383, 0], ["Si", "4a", 0.1074, 0.1322, 0.3893], ["S", "4a", 0.1112, 0.6408, 0.1032]], "relaxed_in": "r²SCAN", "starting_structure": "a calculated one from the Alexandria database"}, "ground_state": {"method": "r²SCAN", "program": "dft", "energy_above_hull_meV_per_atom": 0, "magnetic_order": "none"}, "notes_on_the_results": {"notes": ["The zone's boundary is listed only where a wave doubles the cell. The softest mode there has 81% of its kinetic energy on Pt and 13% on Si, and moves the atoms mostly along c."]}, "run_times": {"this_property": ["r²SCAN single point, 19 runs (12 atoms, 128 k-points): 20 to 36 s each on 4 vCPUs (AMD EPYC), summing to 9.5 min.", "r²SCAN single point, 63 runs (24 atoms): from 16 s (64 k-points) to 24 s (4×4×4 k-mesh) on 16 vCPUs (AMD EPYC), summing to 21 min.", "r²SCAN DFPT permittivity and Born charges with their ground state (12 atoms, 96 k-points, further k-points of its own for the field's response): 34 s on 16 vCPUs (AMD EPYC).", "phonopy, phonon spectrum and thermal properties from given force constants (12 atoms): 4 s on 4 vCPUs (AMD EPYC).", "phonopy, phonon density of states from given force constants (12 atoms): 3 s on 4 vCPUs (AMD EPYC).", "phonopy, phonon dispersion from given force constants (12 atoms): 2 s on 4 vCPUs (AMD EPYC).", "Together these used 6.3 vCPU-hours."]}}